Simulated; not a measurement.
{"material": "amorphous Si₇₅Y₁₇Al₈ oxynitride with 52% N", "family": "silicate glasses and oxynitrides", "design": {"base": "Si", "second": "Y", "second_percent": 17, "third": "Al", "third_percent": 8, "fourth": null, "fourth_percent": 0, "nitrogen": 52}, "nominal_atomic_percent": {"Al": 3.22, "N": 31.1, "O": 28.71, "Si": 30.14, "Y": 6.83}, "method": "One cell of this glass, which learned potentials quenched from the melt and DFT then relaxed. One cell's values scatter about the glass's. Springs kept the hot anions from pairing. So fast a quench leaves more disorder than a real glass has, and the composition may really crystallise or unmix. VASP then calculated the cells in r²SCAN+rVV10 at one k-point, without spin. A cell counts as relaxed if no force is over 0.15 eV/Å. A learned potential proposes how the ions follow a strain or a field, and directions in which it slides are pinned. That can leave one cell's modulus a fifth too high. The moduli are Voigt's averages, an upper bound. Neighbours are counted within 1.32 times the cation's usual distance to its three nearest anions, and their means are over the cations. The mean bond length averages each kind of bond's median. The formation energy is from the elements' crystals and molecules, whose runs had their own cutoff and k-meshes, with no correction. The electrons' responses are plain r²SCAN's. The spectrum is of independent electrons on a finer mesh, with the empty bands raised by HSE06's shift. Tauc's line is fitted where α is 30,000 to 200,000 per cm, and no gap is given where it ends well below the cells' lowest transitions. The index is at 633 nm, from ε∞ in a finite field, with that spectrum's dispersion.", "check_against_measurements": {"summary": "Against measurements on dense films and bulk glasses of oxides and oxynitrides, this method's mean error, and its root-mean-square error in a change, were: density 1% low and 5% (45 cases); Young's modulus 18% low and 21% (29 cases); index 1% high and 3% (34 cases); dielectric constant κ 3% low and 37% (76 cases); Tauc gap 13% low and 23% (31 cases, and 1 with no value). Over amorphous materials of all sorts, they were 1% high and 2% for 50 bond lengths, and 1% high and 13% for 53 coordination numbers. No formation energy or thermal conductivity was compared.", "properties": {"density": {"bar": "met", "least_change_taken_as_resolved": "12%"}, "Young's modulus": {"bar": "missed, with an error in a change of 21% (23% among films), against a bar of 11% and 64% for predicting no change", "least_change_taken_as_resolved": "26%"}, "refractive index": {"bar": "missed, with an error in a change of 4.1% among films, against a bar of 3.5% and 19% for predicting no change", "least_change_taken_as_resolved": "7%"}, "dielectric constant κ": {"bar": "missed, with an error in a change of 37% (45% among films), against a bar of 15% and 90% for predicting no change", "least_change_taken_as_resolved": "45%"}, "Tauc gap": {"bar": "missed, with an error in a change of 23%, against a bar of 9% and 39% for predicting no change", "least_change_taken_as_resolved": "26%"}, "mean bond length": {"bar": "missed, with an error in a change of 2.7% among films, against a bar of 2% and 22% for predicting no change", "least_change_taken_as_resolved": "4%"}, "mean coordination number": {"bar": "missed, with an error in a change of 13% (15% among films), against a bar of 10% and 69% for predicting no change", "least_change_taken_as_resolved": "17%"}}}, "atoms_in_the_cell": {"Al": 3, "N": 32, "O": 29, "Si": 31, "Y": 7}, "density_g_per_cm3": 3.244, "youngs_modulus_gpa": 149.225, "mean_coordination": 4.39, "mean_bond_length_angstrom": 1.876, "formation_energy_ev_per_atom": -2.053, "static_dielectric_constant": 9.295, "refractive_index": 1.875, "tauc_gap_ev": 4.885, "bulk_modulus_gpa": 106.025, "shear_modulus_gpa": 58.962, "electronic_dielectric_constant": 3.425, "hse06_gap_between_levels_at_gamma_ev": 4.468, "failures": [], "structure_from_the_learned_potential": {"cubic_cell_side_angstrom": 10.862, "positions_angstrom": {"Al": [[0.267, 1.217, 3.058], [9.625, 9.32, 1.924], [8.093, 0.283, 0.768]], "N": [[10.385, 9.368, 4.845], [7.615, 9.33, 5.41], [10.167, 2.819, 6.915], [5.241, 3.297, 6.177], [7.268, 1.221, 10.247], [4.703, 8.066, 8.492], [4.29, 0.738, 1.551], [4.707, 5.787, 1.31], [0.569, 7.935, 10.522], [9.611, 0.322, 2.223], [2.82, 10.375, 8.249], [0.416, 3.076, 2.873], [0.753, 3.816, 9.184], [5.38, 0.703, 7.867], [2.2, 1.432, 10.545], [5.296, 5.394, 8.37], [9.485, 8.236, 8.728], [0.496, 8.799, 2.243], [2.848, 3.403, 4.732], [8.424, 2.712, 2.849], [8.417, 6.658, 5.077], [8.635, 0.959, 4.93], [9.575, 4.357, 4.689], [9.72, 5.313, 7.439], [9.24, 5.345, 2.396], [2.67, 9.643, 0.191], [7.017, 0.374, 2.346], [8.853, 9.443, 0.12], [5.249, 1.936, 3.896], [5.1, 8.839, 1.357], [2.276, 5.324, 3.006], [3.897, 8.902, 6.058]], "O": [[0.033, 6.776, 4.096], [6.359, 7.688, 3.599], [1.731, 0.608, 2.386], [5.083, 10.43, 10.162], [0.381, 10.439, 9.608], [8.647, 8.232, 2.922], [6.862, 3.898, 0.283], [6.328, 4.636, 3.08], [1.844, 8.464, 4.628], [7.302, 4.665, 6.594], [3.657, 0.987, 5.97], [1.012, 4.971, 5.94], [7.223, 7.071, 7.372], [2.79, 6.212, 9.381], [7.187, 9.81, 8.77], [3.463, 3.747, 9.781], [2.906, 2.923, 1.95], [6.559, 3.106, 8.588], [8.934, 3.341, 9.534], [1.837, 8.107, 7.552], [3.261, 6.224, 5.528], [0.453, 1.162, 4.93], [9.912, 0.049, 6.813], [6.886, 7.391, 9.842], [3.913, 7.582, 3.48], [2.617, 7.33, 1.305], [3.009, 4.52, 7.336], [2.625, 2.043, 8.065], [5.048, 10.05, 3.746]], "Si": [[10.115, 3.648, 8.487], [10.025, 1.465, 5.913], [9.065, 10.152, 5.502], [2.678, 1.391, 1.375], [3.376, 6.216, 2.26], [2.113, 2.822, 9.433], [5.417, 0.617, 2.871], [8.257, 6.013, 6.678], [1.996, 10.694, 9.817], [4.305, 10.137, 0.658], [8.375, 1.083, 3.163], [3.721, 0.911, 7.662], [3.38, 8.72, 7.701], [10.35, 9.07, 9.921], [5.969, 6.991, 8.396], [3.632, 5.013, 8.731], [1.994, 3.726, 3.157], [0.387, 8.322, 3.859], [6.245, 0.223, 9.238], [5.172, 8.588, 2.968], [3.253, 7.741, 5.032], [5.987, 4.062, 7.434], [7.402, 2.911, 9.951], [8.045, 8.629, 9.518], [7.797, 8.067, 4.326], [2.606, 4.753, 5.788], [4.21, 2.43, 5.183], [9.713, 3.764, 2.979], [9.533, 5.942, 3.96], [1.509, 8.454, 0.939], [10.413, 4.343, 6.127]], "Y": [[7.081, 3.443, 4.622], [5.684, 10.297, 5.997], [7.22, 5.848, 1.597], [1.258, 10.07, 6.157], [0.642, 6.595, 8.707], [4.257, 7.381, 10.659], [5.096, 3.577, 1.683]]}}, "structure_relaxed_by_dft": {"cubic_cell_side_angstrom": 10.836, "positions_angstrom": {"Al": [[0.269, 1.198, 3.042], [9.591, 9.285, 1.91], [8.072, 0.283, 0.77]], "N": [[10.368, 9.325, 4.853], [7.591, 9.306, 5.396], [10.167, 2.808, 6.906], [5.213, 3.296, 6.164], [7.247, 1.225, 10.23], [4.691, 8.049, 8.47], [4.291, 0.745, 1.542], [4.697, 5.785, 1.314], [0.565, 7.918, 10.493], [9.589, 0.312, 2.219], [2.809, 10.354, 8.231], [0.412, 3.056, 2.829], [0.756, 3.833, 9.17], [5.365, 0.719, 7.84], [2.19, 1.425, 10.528], [5.277, 5.383, 8.358], [9.454, 8.203, 8.702], [0.49, 8.776, 2.237], [2.821, 3.385, 4.727], [8.396, 2.699, 2.826], [8.398, 6.631, 5.061], [8.615, 0.95, 4.926], [9.565, 4.331, 4.67], [9.687, 5.28, 7.43], [9.21, 5.329, 2.378], [2.674, 9.61, 0.183], [7.001, 0.365, 2.345], [8.819, 9.421, 0.115], [5.244, 1.912, 3.916], [5.11, 8.829, 1.353], [2.265, 5.314, 3.021], [3.894, 8.904, 6.038]], "O": [[0.043, 6.743, 4.078], [6.336, 7.653, 3.591], [1.747, 0.592, 2.401], [5.071, 10.41, 10.126], [0.375, 10.419, 9.586], [8.613, 8.198, 2.905], [6.852, 3.915, 0.27], [6.3, 4.624, 3.061], [1.842, 8.441, 4.618], [7.28, 4.655, 6.581], [3.62, 0.981, 5.956], [1.013, 4.996, 5.942], [7.208, 7.052, 7.353], [2.777, 6.2, 9.375], [7.17, 9.79, 8.731], [3.467, 3.732, 9.779], [2.912, 2.918, 1.953], [6.551, 3.096, 8.561], [8.924, 3.329, 9.522], [1.836, 8.087, 7.518], [3.286, 6.21, 5.531], [0.456, 1.164, 4.913], [9.905, 0.038, 6.807], [6.864, 7.372, 9.829], [3.897, 7.567, 3.475], [2.604, 7.306, 1.307], [2.997, 4.501, 7.33], [2.606, 2.049, 8.057], [5.022, 10.021, 3.738]], "Si": [[10.094, 3.651, 8.469], [10.001, 1.462, 5.906], [9.048, 10.115, 5.5], [2.679, 1.384, 1.377], [3.36, 6.201, 2.266], [2.099, 2.825, 9.431], [5.406, 0.614, 2.867], [8.243, 5.996, 6.667], [1.992, 10.665, 9.792], [4.306, 10.119, 0.651], [8.352, 1.078, 3.158], [3.702, 0.919, 7.652], [3.378, 8.704, 7.677], [10.321, 9.044, 9.885], [5.951, 6.978, 8.373], [3.62, 4.999, 8.722], [1.981, 3.712, 3.15], [0.385, 8.292, 3.85], [6.233, 0.232, 9.207], [5.155, 8.563, 2.959], [3.249, 7.725, 5.033], [5.965, 4.055, 7.419], [7.39, 2.908, 9.927], [8.019, 8.609, 9.489], [7.773, 8.038, 4.319], [2.605, 4.744, 5.779], [4.183, 2.42, 5.176], [9.687, 3.747, 2.945], [9.513, 5.92, 3.938], [1.503, 8.434, 0.934], [10.401, 4.331, 6.107]], "Y": [[7.058, 3.455, 4.61], [5.679, 10.323, 5.959], [7.191, 5.881, 1.598], [1.278, 10.065, 6.134], [0.652, 6.572, 8.68], [4.252, 7.37, 10.632], [5.091, 3.573, 1.634]]}}, "run_times": ["melt and quench on the learned potential PET-MAD-S 1.6 (with VASP's single points, to correct its pressure), 6 runs (97 to 102 atoms): 4,392 to 5,096 s each on 4 vCPUs (AMD EPYC, Intel Xeon).", "r²SCAN+rVV10 relaxation in VASP, 6 runs (97 to 102 atoms): 198 to 1,526 s each on 16 vCPUs (AMD EPYC).", "r²SCAN response to a field in VASP, 4 runs (97 to 102 atoms): 930 to 1,464 s each on 16 vCPUs (AMD EPYC, Intel Xeon).", "r²SCAN+rVV10 force constants in VASP, 4 runs (97 to 102 atoms): 438 to 733 s each on 16 vCPUs (AMD EPYC).", "r²SCAN+rVV10 elastic constants in VASP, 6 runs (97 to 102 atoms): 577 to 1,147 s each on 16 vCPUs (AMD EPYC, Intel Xeon).", "HSE06 levels in VASP, 4 runs (97 to 102 atoms): 152 to 263 s each on 16 vCPUs (AMD EPYC).", "r²SCAN optical spectrum in VASP, 4 runs (97 to 102 atoms): 474 to 1,944 s each on 16 vCPUs (AMD EPYC)."]}